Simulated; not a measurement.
{"formula": "TlCrBr3", "space_group": "Pm-3m", "property": "plasma frequency and Fermi velocity", "method": {"name": "r²SCAN+U+rVV10 (U = 1 eV on Cr)", "program": "The DFT code and BoltzTraP2 26.3.1", "known_error": "In our tests on 28 metals, its plasma frequencies missed the measured ones by 13% in the median and were mostly too high, most of all in the magnets Fe and FeSn, at 1.7 and 2.6 times the measured."}, "notes": ["BoltzTraP2 interpolated the bands from 70 irreducible k-points. The sums over the Fermi surface are at 300 K, without spin–orbit coupling. The plasma frequency is Drude's, unscreened. All electrons are taken to have one mean free path λ, which isn't calculated. Correlations that make electrons heavier are left out.", "These figures depend on the U, and this method can leave a real Mott insulator metallic.", "These are the figures of the magnetic order that is given, and can change much with that order.", "The remaining notes are on the crystal's structure and ground state.", "r²SCAN+U+rVV10 can choose the wrong magnetic order, or give one to a crystal that really has none."], "caution": "The crystal's structure or ground state is in some doubt; see the notes after the results.", "values": {"plasma_frequency_eV": 2.47, "rms_fermi_velocity_1e5_m_per_s": 6.44, "resistivity_times_mean_free_path_1e-16_ohm_m2": 53.2, "spin_polarisation_of_current_percent": 100}, "structure": {"cell": {"a": 5.2}, "sites": [["Tl", "1a", 0, 0, 0], ["Cr", "1b", 0.5, 0.5, 0.5], ["Br", "3c", 0, 0.5, 0.5]], "relaxed_in": "r²SCAN+U+rVV10 (U = 1 eV on Cr)", "starting_structure": "a calculated one from the Alexandria database"}, "ground_state": {"method": "r²SCAN+U+rVV10", "program": "dft", "energy_above_hull_meV_per_atom": 36, "magnetic_order": "ferromagnetic"}, "notes_on_the_results": {"notes": ["The mean plasma frequency is 2.47 eV for the majority spin and 0.00 eV for the minority spin, which add in squares. In these sums the two spins have 0.16 and 0.00 states per eV and atom. With one relaxation time, the current's spin polarisation is 100%, in favour of the majority spin.", "The remaining notes are on the crystal's structure and ground state.", "The Cr ions lie on a symmetry axis and, by a rough count from the net moment, may have their d level partly filled, and no run started from a Jahn–Teller distortion that alternates from ion to ion. So r²SCAN+U+rVV10 could have missed a gap that needs such a distortion, or an order of the orbitals or charges.", "The crystal comes out as a metal with its U, which suits insulators: a U favours moments, and an order of charges or orbitals that would open a gap can be missed."]}, "run_times": {"this_property": ["r²SCAN+U+rVV10 single point with band energies (5 atoms, 686 k-points, bands at 28 k-points, spin-polarised): 9 s on 4 vCPUs (AMD EPYC).", "r²SCAN+U+rVV10 single point with band energies, 2 runs (5 atoms, 686 k-points, spin-polarised): 6 s (bands at 70 k-points) and 8 s (bands at 320 k-points) on 16 vCPUs (AMD EPYC).", "BoltzTraP2, band interpolation and Boltzmann transport, 2 runs (5 atoms, 2 bands): 4 s (28 irreducible k-points) and 4 s (70 irreducible k-points) on 4 vCPUs (AMD EPYC).", "Together these used 4.9 vCPU-minutes."]}}